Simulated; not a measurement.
{"formula": "RbSb", "space_group": "P2_12_12_1", "property": "an insulator's quasiparticle gap, as photoemission measures it", "method": {"name": "G₀W₀, starting from the crystal as relaxed in r²SCAN+rVV10", "program": "dft", "settings": {"start": "PBE"}, "as_run": ["G₀W₀ from PBE, by the DFT code, on the structure that r²SCAN+rVV10 relaxed in the DFT code, with the screening's full dependence on frequency and without spin–orbit coupling or phonons."], "by_quantity": ["band gap, least direct gap: G₀W₀ from PBE"], "in_general": "One step of many-body perturbation theory corrects a starting functional's band edges for screened exchange and correlation. Excitons, phonons and spin–orbit coupling, which usually lower absorption edges, are left out. Started from r²SCAN it averaged 0.1 eV above 24 simple solids' measured gaps, and started from HSE06 0.3, scattering by 0.2. From r²SCAN, shallow filled d levels left gaps too narrow, by 1.4 eV in CuCl and 0.5 in ZnO, probably partly because our basis is incomplete. The DFT code calculates the quasiparticle levels. Our own scripts extrapolate them in plane waves and k-points, interpolate the corrections onto the crystal's denser bands, and for heavy atoms may estimate spin–orbit coupling from its effect in r²SCAN.", "caveats": ["One step of GW depends on its start. From PBE it usually leaves gaps too narrow, most with shallow filled d levels, or where it more than doubles PBE's gap."]}, "notes": ["G₀W₀ from PBE, by the DFT code, on the structure that r²SCAN+rVV10 relaxed in the DFT code, with the screening's full dependence on frequency and without spin–orbit coupling or phonons."], "structure": {"cell": {"a": 7.188, "b": 7.288, "c": 12.781}, "sites": [["Rb", "4a", 0.0909, 0.101, 0.4177], ["Rb", "4a", 0.1756, 0.3388, 0.7844], ["Sb", "4a", 0.0891, 0.554, 0.533], ["Sb", "4a", 0.177, 0.1694, 0.1214]], "relaxed_in": "r²SCAN+rVV10", "starting_structure": "a measured one from the Crystallography Open Database"}, "values": {"band_gap_by_G₀W₀_from_PBE_in_eV": 1.24, "least_direct_gap_by_G₀W₀_from_PBE_in_eV": 1.24, "excess_of_the_least_direct_gap_over_the_band_gap_by_G₀W₀_from_PBE_in_eV": 0}, "notes_on_the_results": {"notes": ["Band gap by G₀W₀: 1.24 eV, direct, at Γ.", "In PBE, G₀W₀'s two edge states lie 0.61 eV apart. With bare exact exchange in place of PBE's exchange and correlation they would lie 5.0 eV apart, so screening takes back 3.8 eV. The quasiparticles' weights Z are 0.71 at the top and 0.73 at the bottom.", "Convergence: 18 k-points, with the screening and the empty bands cut off at 100 eV, give an unconverged 1.21 eV. Extrapolating the mesh, from 8 and 18 points, changes that by +0.01 eV. Extrapolating the basis, by runs with harder PAW files and cutoffs of up to 260 eV on a coarser mesh, and by a remainder that is fitted to higher cutoffs in small cells, changes it by +0.01 eV. The numerical error is about ±0.05 eV, mostly from the basis.", "Spin–orbit coupling narrows r²SCAN's gap by 0.03 eV."], "on_the_method": {"caveats": ["The numerical error is about ±0.05 eV, mostly from the basis."], "uncertainty_of_the_calculation": {"band gap": "0.05 eV"}}}, "run_times": {"this_calculation": ["G₀W₀@PBE quasiparticle energies with their ground state, 3 runs (16 atoms): from 2.3 min (2 k-points, 1,756 bands, 105 eV screening cutoff) to 22 min (2 k-points, 3,342 bands, 165 eV screening cutoff) on 16 vCPUs, summing to 40 min.", "G₀W₀@PBE quasiparticle energies with their ground state, 2 runs (16 atoms): 23 min (18 k-points, 1,616 bands, 100 eV screening cutoff) and 34 min (2 k-points, 6,494 bands, 260 eV screening cutoff) on 60 vCPUs (AMD EPYC).", "G₀W₀@PBE quasiparticle energies with their ground state (16 atoms, 2 k-points, 1,616 bands, 100 eV screening cutoff): 13 min on 4 vCPUs (Intel Xeon).", "r²SCAN+rVV10 single point with band energies (16 atoms, 36 k-points, bands at 7 k-points): 16 s on 16 vCPUs (Intel Xeon).", "r²SCAN single point, 2 runs (16 atoms): 29 s (18 k-points) and 45 s (72 k-points) on 4 vCPUs (Intel Xeon).", "r²SCAN single point with band energies (16 atoms, 36 k-points, bands at 72 k-points): 59 s on 16 vCPUs (Intel Xeon).", "r²SCAN single point with band energies, 2 runs (16 atoms, 36 k-points): 28 s (bands at 2 k-points) and 30 s (bands at 4 k-points) on 4 vCPUs (Intel Xeon).", "r²SCAN+SOC single point with band energies (16 atoms, 24 k-points, with a search for the band edges over many further k-points): 36 s on 16 vCPUs (AMD EPYC).", "Together these used 70 vCPU-hours."]}}